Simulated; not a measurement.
{"formula": "KIn(C2O4)2·4H2O", "space_group": "I4_1/a", "property": "refractive index and optical absorption", "method": {"name": "r²SCAN+rVV10 by independent particles, moved to HSE06's gap, without excitons, local fields, phonons or spin–orbit coupling", "program": "dft", "known_error": "In our tests on 54 crystals with direct gaps over 1.2 eV, it missed the refractive index measured below the gap by 3% on average, while Abbe numbers were about a quarter too high, and absorption near the edge was often only half the measured."}, "notes": ["Coordinates of k are in the reciprocal axes of the conventional cell.", "The remaining notes are on the crystal's structure and ground state.", "The gap in r²SCAN+rVV10 is typically 20 to 30% too narrow, by our tests."], "structure": {"origin_choice": 2, "cell": {"a": 11.044, "c": 8.723}, "sites": [["K", "4a", 0, 0.25, 0.125], ["In", "4b", 0, 0.25, 0.625], ["H", "16f", 0.0906, 0.011, 0.8646], ["H", "16f", 0.17, 0.5006, 0.988], ["C", "16f", 0.0028, 0.4768, 0.4174], ["O", "16f", 0.0008, 0.0554, 0.6878], ["O", "16f", 0.0095, 0.3654, 0.3997], ["O", "16f", 0.148, 0.4587, 0.0832]], "relaxed_in": "r²SCAN+rVV10", "starting_structure": "a measured one from the Crystallography Open Database"}, "values": {"refractive_index_at_long_wavelengths": 1.57, "electronic_permittivity": 2.46, "refractive_index_at_589_nm": 1.59, "refractive_index_at_589_nm_by_polarisation": {"across c": 1.59, "along c": 1.58}, "birefringence_at_long_wavelengths": 0.004, "birefringence_at_589_nm": 0.007, "abbe_number": 55, "onset_of_direct_absorption_at_1_per_μm_eV": 5.58, "onset_above_band_gap_eV": 0.1, "onset_of_direct_absorption_at_10_per_μm_eV": 6.5, "direct_absorption_at_589_nm_per_μm": 0, "efficiency_of_an_ideal_solar_cell_0.5_μm_thick_by_direct_absorption_percent": 0.0}, "ground_state": {"method": "r²SCAN+rVV10", "program": "dft", "energy_above_hull_meV_per_atom": 38, "magnetic_order": "none"}, "notes_on_the_results": {"notes": ["Every transition is moved up by 1.37 eV, which makes the least direct gap 5.50 eV, as in HSE06. The band gap in HSE06 is 5.48 eV, and without phonons nothing is absorbed between the two.", "The transition across r²SCAN+rVV10's least direct gap, at the zone-boundary point k = (0.5, 0, 0.5), is forbidden or nearly so: its Kane energy 2|p|²/m is under 0.01 eV. The first transition at that point whose mean Kane energy is 1 eV or more lies 1.53 eV higher.", "Some polarisation reaches 1 per μm at 5.57 eV, and at 5.66 eV all of them do, a spread of 0.08 eV. By axis, it is first reached at 5.57 eV across c and 5.66 eV along c.", "Up to 13 eV, the mean ε₂, smoothed, has peaks of 1.9 at 7.2 eV, 2.9 at 9.6 eV, 1.9 at 10.7 eV and 1.4 at 12.1 eV.", "The onsets share the error of HSE06's gap. In our tests on crystals other than halides to which it gave 4 to 6 eV, HSE06 missed 14 measured band gaps by 0.4 eV on average, nearly always too narrow, and 28 edges of absorption by as much, either way."]}, "run_times": {"this_property": ["HSE06 single point with band energies (52 atoms, 3×3×3 k-mesh, bands at 4 k-points): 65 s on 16 vCPUs (AMD EPYC).", "r²SCAN+rVV10 single point with independent-particle optics, 2 runs (52 atoms, 32 k-points): 24 s (1 k-point for the optics, 80 empty bands) and 3.9 min (128 empty bands) on 16 vCPUs (AMD EPYC).", "Together these used 86 vCPU-minutes."]}}